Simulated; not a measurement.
{"material": "amorphous W₅₁B₃₆Zr₁₃", "nominal_atomic_percent": {"B": 36.0, "W": 51.0, "Zr": 13.0}, "how_its_cells_were_made": "The learned potential PET-MAD-S 1.6 cooled 6 melts of about 100 atoms (starting temperature 4500 K) at 120 K/ps, with its pressure corrected to DFT's, to 45% of their starting temperature, and then to 300 K in a few ps. VASP, in r²SCAN at one k-point, without spin, then relaxed each glass's atoms and volume at 0 K. So fast a quench leaves more disorder than a real glass has, and the composition may really crystallise or unmix.", "cells": 6, "density": {"method": "The volume that VASP's r²SCAN gave after the learned potential's quench.", "known_error": "Against 31 measured amorphous metals it was 3% high on average, and its root-mean-square error in a change was 9%.", "g_per_cm3": 13.5}, "resistivity": {"method": "Calculated by the Kubo–Greenwood formula, in r²SCAN without spin, by our plane-wave PAW DFT code, at 500 eV on a shifted 3×3×3 mesh. The formula's delta function is broadened to a half-width of 0.1 eV at 1/e of its height. The cells' conductivities are averaged over the axes and then over the cells. The structure is VASP's relaxed one, with no thermal motion, so the temperature enters only by the Fermi function. Spin–orbit coupling, localisation beyond the cell, and a real sample's impurities, voids and surfaces are left out.", "known_error": "It narrowly missed our bar on 93 measured amorphous metals with under 40% of Mn, Fe and Co. It was about 10% low on average, and the root-mean-square error of the logarithm was 26% (32% among films), against 53% for one constant. By a split made afterwards, the 71 that are based on transition metals give 21% against 28%, with 83% of clearly different pairs in the right order, where our bar is 85%. All ten that measure over 300 µΩ cm came out at 0.4 to 0.7 of that. Only one of the 93 held nitrogen, and none was a boride or phosphide of an early transition metal.", "numerical_tests": "In tests on other cells, a 4×4×4 mesh moved seven resistivities by −2 to +7%. In PBEsol, 200 atoms moved three glasses' by about 1%, and raised a better conductor's by 19%. Our own sum on VASP's matrix elements agreed within 3% in three cells, in r²SCAN and PBEsol.", "cautions": ["Some of these results are doubtful; see the notes after them."], "at_300_k_microohm_cm": 198.0, "its_standard_error_over_the_cells": 6.0, "by_cell_microohm_cm": {"1": 196.0, "2": 203.0, "3": 208.0, "4": 179.0, "5": 219.0, "6": 188.0}, "at_other_broadenings_microohm_cm": {"0.05 eV": 220.0, "0.2 eV": 189.0, "0.4 eV": 176.0}, "notes_on_the_results": {"cautions": ["In cells 1, 2, 3, 5 and 6, the program found no broadening at which the conductivity is level at 300 K.", "Among the checked alloys that were calculated at 100 to 200 µΩ cm, one constant did as well as this method (22%), so a small difference from another such alloy may not be real."]}}, "thermal_conductivity": {"method": "The electrons' part is from the same Kubo–Greenwood sums, in r²SCAN without spin, by our plane-wave PAW DFT code. The vibrations' part is by the harmonic theory of Allen and Feldman, in r²SCAN without spin, by our plane-wave PAW DFT code. That relaxed the atoms of cells 1 and 2 again, and found the force constants by perturbation theory, at 500 eV and Γ with the levels smeared by 0.2 eV. They were interpolated to 4×4×4 wavevectors, and the theory's delta function was given a standard deviation of 0.61 to 0.62 meV. The structure is frozen at every temperature. Anharmonicity and the long free paths of sound waves are left out.", "known_error": "It failed our check on 17 totals from laboratories, with a root-mean-square error of the logarithm of 44%, against 42% for a guess from one resistivity for all. Without one paper's three Fe–Sn films, whose values are indirect, those are 27 and 39%. By a split made afterwards, the seven non-magnetic ones, all bulk glasses of Zr or Pd, give 9 and 15%, but are too few to judge by. The electrons' part has the resistivity's error. In five non-magnetic glasses the vibrations' part was 0.4 to 0.8 of what the measured total leaves after the Wiedemann–Franz law. Only room temperature was compared.", "total_at_300_k_w_per_m_k": 4.28, "electrons_part_at_300_k_w_per_m_k": 3.78, "their_lorenz_number_v2_per_k2": 2.5e-08, "vibrations_part_at_300_k_w_per_m_k": 0.5, "total_by_temperature_w_per_m_k": {"100 K": 1.62, "150 K": 2.31, "200 K": 2.97, "250 K": 3.63, "300 K": 4.28, "400 K": 5.56, "500 K": 6.85, "600 K": 8.17}}, "thermopower": {"method": "The same Kubo–Greenwood sums, in r²SCAN without spin, by our plane-wave PAW DFT code.", "known_error": "It isn't converged in the mesh or the broadening, and halving or doubling that flipped its sign in about a third of 270 alloys. In three papers' nine glasses, eight of them based on Ca or Ga, its sign was right, and its root-mean-square error was 4 µV/K, against 6 for guessing zero. It didn't follow their changes with composition.", "at_300_k_microvolt_per_k": 2.3, "its_standard_error_over_the_cells": 3.0, "at_other_broadenings_microvolt_per_k": {"0.05 eV": -2.7, "0.2 eV": 0.6}}, "density_of_states": {"method": "Our sums over the same levels, in r²SCAN without spin, by our plane-wave PAW DFT code, each broadened by exp(−x²/s²) with s = 0.15 eV, and counting both spins.", "known_error": "It wasn't checked against measurements. A measured Sommerfeld coefficient is larger than the bare one, by the electrons' coupling to vibrations and spins.", "at_the_fermi_level_per_ev_and_atom": 0.43, "bare_sommerfeld_coefficient_mj_per_k2_and_mole_of_atoms": 1.0, "by_depth_below_the_fermi_level_per_ev_and_atom": {"0.5 eV": 0.51, "1 eV": 0.6, "1.5 eV": 0.68, "2 eV": 0.74, "2.5 eV": 0.8, "3 eV": 0.81, "3.5 eV": 0.78, "4 eV": 0.7, "4.5 eV": 0.58, "5 eV": 0.45, "5.5 eV": 0.37, "6 eV": 0.33, "6.5 eV": 0.27, "7 eV": 0.18, "7.5 eV": 0.16, "8 eV": 0.17}}, "thermodynamics": {"method": "Our harmonic sums over the modes of cells 1 and 2, in r²SCAN without spin, by our plane-wave PAW DFT code, at constant volume and with no part for electrons or spins.", "known_error": "They weren't checked against measurements. They leave out anharmonicity, expansion, the glass transition and the configurational entropy.", "heat_capacity_j_per_g_k": {"100 K": 0.106, "150 K": 0.138, "200 K": 0.159, "250 K": 0.175, "300 K": 0.187, "400 K": 0.201, "500 K": 0.21, "600 K": 0.215}, "vibrational_entropy_at_300_k_j_per_k_and_mole_of_atoms": 26.0, "zero_point_energy_mev_per_atom": 54.6}, "run_times": ["r²SCAN ground state and Kubo–Greenwood sums in our DFT code, 6 runs (100 atoms): 140 to 171 s each on 16 vCPUs (AMD EPYC).", "r²SCAN relaxation, perturbation theory and Allen–Feldman sums in our DFT code, 2 runs (100 atoms): 476 to 572 s each on 16 vCPUs (AMD EPYC)."]}